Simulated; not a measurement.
{"formula": "Al2GeSe", "space_group": "I-42d", "property": "point defect", "of": {"defect": "interstitial Se"}, "method": {"name": "HSE06 supercell at one k-point, with the atoms held where r²SCAN left them after a search in PBEsol, and corrected for its size", "program": "VASP 6.6.1, with our DFT code for the band gap and the permittivities, and pydefect 0.10.1 for the correction", "known_error": "This sort of defect wasn't checked systematically, but donors' levels deeper than 0.1 eV were 0.3 eV from measured ones on average, and anion vacancies' 0.5 eV."}, "notes": ["Charges from 0 to −2 were calculated, in a supercell of 48 atoms whose images lie 10.7 Å apart. There, at one mean-value k-point, away from Γ, VASP relaxed nine defect structures with PBEsol, and then, with r²SCAN, the best at each charge that the defect held. A relaxation stops, often at its first step in the second functional, once it is predicted to gain under 4 meV more in the first or 8 meV in the second, and that gain is counted. One that runs out of steps may have up to 50 meV left. The size correction (after Kumagai and Oba) uses a static permittivity of 12.1 to 12.4 by axis.", "Only its likeliest places were calculated, so a lower one may have been missed. Only the nearest neighbours are listed, so longer bonds may be left out.", "The remaining notes are on the crystal's structure and ground state.", "The gap in r²SCAN is typically 20 to 30% too narrow, by our tests."], "caution": "Some of these results are doubtful; see the notes after them.", "values": {"host_band_gap_eV": 1.81, "stable_charges": [0, -2], "further_charges_may_be_stable": true, "transition_levels": [{"charges": "0/-2", "above_valence_band_eV": 1.69, "below_conduction_band_eV": 0.12}]}, "structure": {"cell": {"a": 5.723, "c": 11.576}, "sites": [["Al", "8d", 0.2317, 0.25, 0.125], ["Ge", "4a", 0, 0, 0], ["Se", "4b", 0, 0, 0.5]], "relaxed_in": "r²SCAN", "starting_structure": "a calculated one from the Alexandria database"}, "ground_state": {"method": "r²SCAN", "program": "our DFT code", "energy_above_hull_meV_per_atom": 13, "magnetic_order": "none"}, "notes_on_the_results": {"notes": ["VASP then ran HSE06 on four of the defect's structures and on the perfect cell, with the atoms held. Those are the states that were stable in r²SCAN or might become so, and the hybrid hasn't tested any other charge. The valence-band top is the perfect cell's highest level, moved by r²SCAN's step from its k-point to the true top, and the gap of 1.8 eV is HSE06's by our DFT code.", "As the Fermi level rises through the gap, the defect's charge goes from 0 to −2. (0/−2) lies 1.69 eV above the valence-band top and 0.12 eV below the conduction-band bottom. It takes more than one electron at once (negative U), and there the charge −1 lies 0.25 eV higher. No positive state was found to be stable in the gap.", "Counting from the valence-band top, the study from r²SCAN's energies, in the same gap, has (0/−2) at 1.67 eV.", "At a charge of −2, it has 3 Al at 2.35 to 2.43 Å, and 2 Se atoms have moved 0.6 to 0.8 Å away from it. At a charge of 0, it has 3 Al at 2.30 to 2.69 Å and 1 Ge at 2.53 Å, and one Ge atom has moved 0.9 Å away from it.", "No run was made at a positive charge, since the search stops where PBEsol shows no level of the defect's own for more holes, so such a state isn't ruled out. That near the conduction-band bottom, and at so high a charge, (0/−2) may not lie in the gap at all, given the error of the correction for the cell's size."]}, "run_times": {"this_property": ["Our DFT code, r²SCAN single point (8 atoms, 75 k-points): 6 s on 4 vCPUs (AMD EPYC).", "Our DFT code, HSE06 single point with band energies (8 atoms, 75 k-points, bands at 6 k-points): 67 s on 16 vCPUs (AMD EPYC).", "Our DFT code, r²SCAN single point with band energies (8 atoms, 5×5×5 k-mesh, bands at 4 k-points): 7 s on 4 vCPUs (AMD EPYC).", "Our DFT code, r²SCAN DFPT Γ-point phonons, permittivity and Born charges with their ground state (8 atoms, 75 k-points, further k-points of its own for the field's response): 32 s on 16 vCPUs (AMD EPYC).", "pydefect, finite-size charge corrections, 16 runs: 2 to 3 s each on 4 vCPUs, summing to 36 s.", "Its runs, timed or not, include those on the perfect crystal, and the semilocal search for the defect's structures."]}}